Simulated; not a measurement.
{"formula": "BaIn4Sn2", "space_group": "Cmmm", "property": "relaxed structure and formation energy", "method": {"name": "r²SCAN", "program": "dft", "known_error": "On alloys and other crystals with few anions or none in our tests, it missed measured formation enthalpies by 0.05 eV per atom and volumes by 1.5% on average. Its competing phases and elements may have used any of our builds. Put on one zero, their energies agreed within 0.13 meV per atom in nine of ten, but about one magnetic run in fifty ended in another state."}, "notes": ["The values with spin–orbit coupling rest on a further run, with no atom moved. All the others leave it out.", "The hull is built from a list of measured and predicted phases of these elements, in the same method. Most of those were relaxed by a learned potential and then loosely by DFT, which in a few left the potential's cell as it was.", "The states at the Fermi level are averaged over about 0.1 eV.", "A label such as In1 counts that element's sites, in the structure's order.", "The formation energy is relative to bcc Ba, tetragonal In and grey Sn.", "r²SCAN puts grey tin, the reference for Sn, about 0.1 eV per atom too far below white tin, the metal (against the real difference in Mehl et al., arXiv:2010.07168). So a metal's formation energy can be about 0.1 eV too high for each Sn atom, as our fit to measured intermetallics also finds, with a wide scatter. That changes its energy above the hull only where elemental Sn is a competing phase."], "values": {"formation_energy_eV_per_atom": -0.266, "energy_above_hull_meV_per_atom": 100, "cohesive_energy_eV_per_atom": 2.86, "band_gap_eV": 0.0, "states_at_fermi_level_per_eV_per_atom": 0.45, "unenhanced_sommerfeld_coefficient_mJ_per_K2_per_mol_of_atoms": 1.07, "density_g_per_cm3": 6.46, "volume_Å3_per_atom": 30.62, "magnetic_order": "none", "formation_energy_with_spin_orbit_eV_per_atom": -0.268, "band_gap_with_spin_orbit_eV": 0.0, "states_at_fermi_level_with_spin_orbit_per_eV_per_atom": 0.45, "dimensions_of_bonding": 3, "is_polar": false, "nearest_neighbours_Å": {"Sn–Sn": 2.9, "In–Sn": 3.08, "Ba–Sn": 3.85}, "neighbours": {"Ba": "8 Sn at 3.85 Å and 8 In (4 at 3.92 and 4 at 4.28 Å)", "In1": "2 Sn at 3.08 Å, 8 In (2 at 3.13, 2 at 3.14 and 4 at 3.58 Å) and 2 Ba at 4.28 Å", "In2": "2 Sn at 3.10 Å, 8 In (2 at 3.13, 2 at 3.48 and 4 at 3.58 Å) and 2 Ba at 3.92 Å", "Sn": "1 Sn at 2.90 Å, 4 In (2 at 3.08 and 2 at 3.10 Å) and 4 Ba at 3.85 Å"}, "lowest_mixture_of_other_formulas": [{"formula": "BaIn4", "space_group": "I4/mmm", "share_of_atoms": 0.714, "formation_energy_eV_per_atom": -0.513, "structure_is_from": "the Materials Project"}, {"formula": "Sn", "share_of_atoms": 0.286}], "energy_above_that_mixture_meV_per_atom": 100}, "structure": {"cell": {"a": 5.254, "b": 16.924, "c": 4.821}, "sites": [["Ba", "2a", 0, 0, 0], ["In", "4i", 0, 0.3006, 0], ["In", "4j", 0, 0.1826, 0.5], ["Sn", "4j", 0, 0.4144, 0.5]], "relaxed_in": "r²SCAN", "before_relaxation": {"source": "a calculated one from the Alexandria database", "space_group": "Cmmm", "cell": {"a": 5.391, "b": 16.253, "c": 5.039}, "sites": [["Ba", "2a", 0, 0, 0], ["In", "4i", 0, 0.3006, 0], ["In", "4j", 0, 0.1838, 0.5], ["Sn", "4j", 0, 0.4096, 0.5]]}}, "notes_on_the_results": {"notes": ["DFT reaches this structure both by itself and after a learned potential has taken the relaxation's first steps. No distortion of lower symmetry was looked for, except any that an order of spins or orbitals brings, so the crystal may be unstable against one.", "Another structure of this formula, one from Alexandria in space group P4_2/mnm, lies 15 meV per atom below the crystal. That structure has a formation energy of −0.282 eV per atom and 30.4 Å³ per atom, and is listed with 14 atoms in its primitive cell. On its own mesh of k-points, that structure's gap is zero in r²SCAN.", "No moments survive from a start with parallel spins."]}, "run_times": {"relaxation_and_ground_state": ["The learned potential PET-MAD, first guess at the structure, which DFT may not use (7 atoms): 17 s on 4 vCPUs (AMD EPYC).", "r²SCAN single point, 5 runs (7 atoms): from 9 s (36 k-points, spin-polarised) to 40 s (400 k-points) on 4 vCPUs, summing to 99 s.", "r²SCAN relaxation, 2 runs (7 atoms, 7 steps): 9 s (192 k-points) and 15 s (400 k-points) on 16 vCPUs (AMD EPYC).", "r²SCAN relaxation (7 atoms, 80 k-points, 5 steps): 16 s on 4 vCPUs (AMD EPYC).", "r²SCAN single point with band energies (7 atoms, 224 k-points, bands at 186 k-points): 23 s on 16 vCPUs (Intel Xeon).", "r²SCAN single point with density of states (7 atoms, 100 k-points, 800-point k-mesh for the density of states): 25 s on 4 vCPUs (AMD EPYC).", "r²SCAN+SOC single point with density of states (7 atoms, 100 k-points, 800-point k-mesh for the density of states): 31 s on 16 vCPUs (AMD EPYC).", "Together these used 31 vCPU-minutes."]}}